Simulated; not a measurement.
{"formula": "BaHfN2", "space_group": "P4/nmm", "property": "pair of antisites", "of": {"defect": "Ba and Hf on each other's sites", "charge": 0}, "method": {"name": "r²SCAN supercell, relaxed in a fixed cell", "program": "dft", "known_error": "It wasn't checked against measurement; in our tests larger cells changed it by up to 0.52 eV, and may change it by more where the two atoms aren't neighbours or leave their sites."}, "notes": ["Two nearby atoms of unlike elements, from among Ba and Hf, were exchanged in a supercell of 64 atoms that repeats every 11.7 Å, and all atoms were relaxed in the fixed cell.", "Only the neutral defect was calculated, though in a crystal with a gap a charged one may cost less.", "The values leave out spin–orbit coupling.", "The remaining notes are on the crystal's structure and ground state.", "The gap in r²SCAN is typically 20 to 30% too narrow, by our tests."], "structure": {"origin_choice": 2, "cell": {"a": 4.132, "c": 8.394}, "sites": [["Ba", "2c", 0.25, 0.25, 0.3486], ["Hf", "2c", 0.25, 0.25, 0.9145], ["N", "2a", 0.75, 0.25, 0], ["N", "2c", 0.25, 0.25, 0.679]], "relaxed_in": "r²SCAN", "starting_structure": "a calculated one from the Materials Project"}, "values": {"energy_to_exchange_two_nearby_atoms_eV": 3.2}, "ground_state": {"method": "r²SCAN", "program": "dft", "energy_above_hull_meV_per_atom": 0, "magnetic_order": "none"}, "notes_on_the_results": {"notes": ["The cheapest pair is Ba–Hf (3.66 Å), whose exchange takes 3.20 eV.", "The mean distance to the atoms that were nearest to each site goes from 2.90 to 2.42 Å with Hf on Ba's site (5 N, which end at 1.94 to 3.56 Å) and from 2.15 to 2.61 Å with Ba on Hf's site (5 N). Those atoms are each site's nearest before the swap, and needn't be so afterwards. The distances that shorten by 0.4 Å or more, to under 3.6 Å, are 1 Hf–N from 2.93 to 1.94 Å, 1 Hf–N from 2.77 to 2.12 Å, 2 Hf–N from 2.93 to 2.25 Å, 4 Ba–N from 3.58 to 3.14 Å, 3 N–N from 4.15 to 3.13 Å and 2 N–N from 4.19 to 3.53 Å. In all, 1 Hf and 3 N move by 0.6 to 1.0 Å.", "The crystal's gap in r²SCAN is 1.67 eV, and the swap leaves no level deep in it, and no free electrons or holes.", "One Ba lies 6.8 Å away, about as far as the supercell reaches, yet its bond to one N, which is 4.6 Å from the defect, goes from 2.93 to 3.08 Å. So the distortion may be that of the defect and its copies together, and a lone one's may differ. A learned potential (PET-OMat) gave DFT its first guess. It also pushed the atoms around this pair to look for other minima, and the lowest that it reached in that way led DFT to a higher form. Also relaxed: Ba–Hf (3.66 Å) from a pushed guess, 0.05 eV higher. A further pair was relaxed only with that potential, which puts Ba–Hf (3.64 Å) higher, though it can misrank them."]}, "run_times": {"this_property": ["The learned potential PET-OMat, relaxations of a supercell with an antisite pair (64 atoms, 2 defect positions): 62 s on 16 vCPUs (AMD EPYC).", "r²SCAN relaxation in a fixed cell, 3 runs (64 atoms, 2×2×2 k-mesh): from 35 s (5 steps) to 55 s (6 steps) on 16 vCPUs (AMD EPYC), summing to 2.2 min.", "r²SCAN single point, 6 runs (64 atoms): from 30 s (16 k-points) to 62 s (2×2×2 k-mesh, spin-polarised) on 16 vCPUs (AMD EPYC), summing to 4.8 min.", "r²SCAN single point, 2 runs (8 atoms): 8 s (128 k-points) and 10 s (64 k-points) on 4 vCPUs.", "Together these used 2.2 vCPU-hours.", "Its runs, timed or not, include those on the perfect crystal."]}}